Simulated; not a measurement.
{"formula": "Ag2BiSbSe4", "space_group": "Imma", "property": "point defect", "of": {"defect": "Bi on Sb's site"}, "method": {"name": "HSE06 supercell at one k-point, with the atoms held where r²SCAN left them after a search in PBEsol, and corrected for its size", "program": "VASP 6.6.1, with our DFT code for the band gap and the permittivities, and pydefect 0.10.1 for the correction"}, "notes": ["Charges from +2 to −2 were calculated, in a supercell of 64 atoms whose images lie 11.6 Å apart. There, at one mean-value k-point, away from Γ, VASP relaxed 15 defect structures with PBEsol, and then, with r²SCAN, the best at each charge that the defect held. A relaxation stops, often at its first step in the second functional, once it is predicted to gain under 4 meV more in the first or 8 meV in the second, and that gain is counted. One that runs out of steps may have up to 50 meV left. The size correction (after Kumagai and Oba) uses a static permittivity of 80 to over 200 by axis.", "An electron that might trap itself beside it wasn't sought. Only the nearest neighbours are listed, so longer bonds may be left out.", "The remaining notes are on the crystal's structure and ground state.", "r²SCAN puts Cu's and Ag's filled d levels too high, so such a compound's gap is typically 0.6 to 1.1 eV too narrow, and can close."], "structure": {"cell": {"a": 8.181, "b": 8.224, "c": 11.604}, "sites": [["Ag", "4a", 0, 0, 0], ["Ag", "4c", 0.25, 0.25, 0.25], ["Bi", "4b", 0, 0, 0.5], ["Sb", "4d", 0.25, 0.25, 0.75], ["Se", "8h", 0, 0.0015, 0.246], ["Se", "8i", 0.2419, 0.25, 0.0007]], "relaxed_in": "r²SCAN", "starting_structure": "a calculated one from the Alexandria database"}, "values": {"host_band_gap_eV": 0.66, "stable_charges": [0], "transition_levels": []}, "ground_state": {"method": "r²SCAN", "program": "our DFT code", "energy_above_hull_meV_per_atom": 18, "magnetic_order": "none"}, "notes_on_the_results": {"notes": ["VASP then ran HSE06 on one of the defect's structures and on the perfect cell, with the atoms held. Those are the states that were stable in r²SCAN or might become so, and the hybrid hasn't tested any other charge. The valence-band top is the perfect cell's highest level, moved by r²SCAN's step from its k-point to the true top, and the gap of 0.7 eV is HSE06's by our DFT code. These values leave out spin–orbit coupling, which narrows the ground state's gap by 0.08 eV.", "The defect is neutral at every Fermi level, with no level found in the gap. No positive state was found to be stable in the gap. No negative state was found to be stable in the gap.", "Counting from the valence-band top, the study from r²SCAN's energies, in the same gap, has no level in the gap.", "At a charge of 0, it has 6 Se at 2.96 to 2.99 Å, where Sb had 6 Se at 2.91 Å."], "on_the_method": {"known_error": "This sort of defect wasn't checked systematically, but donors' levels deeper than 0.1 eV were 0.3 eV from measured ones on average, and anion vacancies' 0.5 eV."}}, "run_times": {"this_property": ["Our DFT code, HSE06 single point with band energies (16 atoms, 48 k-points, bands at 9 k-points): 6.2 min on 16 vCPUs (Intel Xeon).", "Our DFT code, HSE06 single point (16 atoms, 48 k-points): 3.6 min on 16 vCPUs (Intel Xeon).", "Our DFT code, r²SCAN single point with band energies (16 atoms, 48 k-points, bands at 4 k-points): 32 s on 4 vCPUs (Intel Xeon).", "Our DFT code, r²SCAN DFPT Γ-point phonons, permittivity and Born charges with their ground state (16 atoms, 72 k-points, 7×7×7 k-mesh for the density and further k-points of its own for the field's response): 9.0 min on 16 vCPUs (Intel Xeon).", "Our DFT code, r²SCAN DFPT Γ-point phonons with their ground state (16 atoms, 6×6×6 k-mesh): 6.0 min on 16 vCPUs (Intel Xeon).", "pydefect, finite-size charge corrections, 12 runs: 2 to 3 s each on 4 vCPUs (AMD EPYC), summing to 31 s.", "Its runs, timed or not, include those on the perfect crystal, and the semilocal search for the defect's structures."]}}